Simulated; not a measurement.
{"formula": "LiPuI3", "space_group": "P2_1/m", "property": "effective masses", "method": {"name": "r²SCAN+rVV10 without spin–orbit coupling or phonons, as the bare bands' conductivity masses, averaged over each edge's carriers at 300 K", "program": "The DFT code and BoltzTraP2 26.3.1", "known_error": "We have no test on magnets or on bands as narrow as its electrons', whose masses depend strongly on the functional, and whose real carriers often hop as small polarons."}, "notes": ["A carrier's mass is the harmonic mean over directions.", "The distance to the next band is the least at one k-point, among the states within 0.1 eV of the edge.", "A density-of-states mass is that of one band with both spins which would hold as many carriers.", "The moments are held in their order, which a real crystal may have lost at 300 K. Another order, even of nearly the same energy, can halve or double a heavy mass.", "Values are capped at 50 mₑ. A heavier mass is only rough, and the interpolation's noise can make it far too light.", "In reality an actinide's 5f bands are much changed by spin–orbit coupling and by correlation, which are left out, so the figures for any edge that is made of them are only a rough guide.", "Coordinates of k are in the reciprocal axes of the conventional cell.", "The remaining notes are on the crystal's structure and ground state.", "A partly filled 5f shell has several states in r²SCAN, and a calculation can end in one that is up to 0.1 eV per atom above the lowest, with another gap and another ranking of the magnetic orders. In our tests, r²SCAN put plutonium's dihalides, Pu₂Cl₅ and Pu₂Br₅ 50 to 150 meV per atom below mixtures of the metal and the trihalide. That is doubtful, since a study of the phase diagram of Pu and PuCl₃ found no lower chloride (Los Alamos report LADC-5728).", "r²SCAN puts the filled 5f levels of plutonium too high and the empty ones too low, so the real gap may be much wider than r²SCAN's, as it was by 1.5 to 2 eV in our tests of three dioxides.", "The ground state's two gaps alone don't show whether spin–orbit coupling has inverted the bands.", "r²SCAN+rVV10 can choose the wrong magnetic order, or give one to a crystal that really has none."], "caution": "Some of these results are doubtful; see the notes after them.", "values": {"electron_mass_mₑ": 17, "electron_masses_by_direction_mₑ": {"along b": 8.1, "at 8° from [101]": 27, "at 24° from [10−1]": "over 50"}, "electron_density_of_states_mass_mₑ": 11, "effective_density_of_conduction_states_at_300_K_per_cm3": 8.9e+20, "conduction_bottom_at": "zone-boundary point k = (0.5, 0.5, −0.5)", "distance_to_the_next_conduction_band_of_its_spin_eV": 0.0, "distance_to_the_conduction_bottom_of_the_other_spin_eV": 0.9, "hole_mass_mₑ": 2.3, "hole_masses_by_direction_mₑ": {"along b": 0.9, "at 7° from c": 6.9, "at 7° from the normal to the bc plane": 16}, "hole_density_of_states_mass_mₑ": 2.2, "effective_density_of_valence_states_at_300_K_per_cm3": 8.3e+19, "valence_top_at": "zone-boundary point k = (0.5, 0, −0.5)", "distance_to_the_next_valence_band_of_its_spin_eV": 0.03, "distance_to_the_valence_top_of_the_other_spin_eV": 2.81}, "structure": {"cell": {"a": 7.997, "b": 4.315, "c": 10.562, "beta": 93.36}, "sites": [["Li", "2e", 0.1158, 0.25, 0.4024], ["Pu", "2e", 0.4246, 0.25, 0.8554], ["I", "2e", 0.0808, 0.25, 0.6662], ["I", "2e", 0.4388, 0.25, 0.3349], ["I", "2e", 0.7807, 0.25, -0.0033]], "relaxed_in": "r²SCAN+rVV10", "starting_structure": "a calculated one from the Alexandria database"}, "ground_state": {"method": "r²SCAN+rVV10", "program": "dft", "energy_above_hull_meV_per_atom": 49, "magnetic_order": "ferromagnetic", "kind_of_order_is_decided_in_this_method": false}, "notes_on_the_results": {"notes": ["Electrons, whose edge lies at the zone-boundary point k = (0.5, 0.5, −0.5): 8.12 mₑ along b, 26.7 at 8° from [101] and 75 at 24° from [10−1], with a harmonic mean of 17.2. Their density-of-states mass, that of one band with both spins which would hold as many carriers as all their valleys do, is 10.8 mₑ. Two bands of one spin meet at the edge, to within 5 meV. The other spin's edge lies about 0.90 eV higher.", "HSE06 puts the conduction bottom at Γ, so the electrons' masses may differ from these.", "HSE06 puts the valence top at Γ, so the holes' masses may differ from these.", "The gap of these bands, 0.11 eV, is well under HSE06's, 0.47, so their edges may be other states than the real ones, or have other shapes.", "The remaining notes are on the crystal's structure and ground state.", "The ground state's moments on plutonium are the spins alone, without the orbital moments that spin–orbit coupling brings. The real moments on plutonium, and their order, may be quite different, or they may vanish.", "The magnetic order is undecided, since the lowest states are too close to rank with confidence."]}, "run_times": {"this_property": ["r²SCAN+rVV10 single point with band energies, 6 runs (10 atoms, 120 k-points, spin-polarised): from 90 s (bands at 2 k-points) to 5.7 min (bands at 320 k-points) on 16 vCPUs (Intel Xeon), summing to 20 min.", "BoltzTraP2, band interpolation and Boltzmann transport (10 atoms, 8 bands, 547 irreducible k-points): 6 s on 4 vCPUs (Intel Xeon).", "Together these used 5.4 vCPU-hours."]}}